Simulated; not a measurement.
{"formula": "Cu2PtBr6", "space_group": "R-3", "property": "spin–orbit splittings at the band edges", "method": {"name": "r²SCAN with spin–orbit coupling", "program": "dft", "known_error": "In our tests on 11 semiconductors with no atom heavier than tellurium, r²SCAN's split-off energies were typically 5% under the measured ones (in Carrier and Wei, arXiv:cond-mat/0403409), while its gaps are usually too narrow, and its spin splittings have had only one test against measurement (Sakano et al., arXiv:1205.3005)."}, "notes": ["The bands, and so the gap, were made self-consistent with spin–orbit coupling, with no atom moved.", "The crystal has an inversion, which with time reversal keeps every level twofold, so no band's spins are split.", "Coordinates of k are in the reciprocal axes of the conventional cell.", "The remaining notes are on the crystal's structure and ground state.", "r²SCAN binds monovalent Cu in halides too weakly against divalent Cu and the metal, by 0.3 to 0.5 eV for each Cu atom in our tests against measurement. So it makes the real CuCl, CuBr and CuI unstable, and halides with less Cu too stable.", "r²SCAN+rVV10 puts Cu's and Ag's filled d levels too high, so such a compound's gap is typically 1 to 2 eV too narrow, and can close."], "structure": {"cell": {"a": 6.51, "c": 18.183}, "sites": [["Cu", "6c", 0, 0, 0.2639], ["Pt", "3a", 0, 0, 0], ["Br", "18f", 0.0192, 0.3218, 0.0805]], "relaxed_in": "r²SCAN+rVV10", "starting_structure": "a calculated one, made by putting other elements into a structure from the Materials Project or the Crystallography Open Database and relaxing it with the learned potential PET-OMat"}, "values": {"r²SCAN_gap_without_the_coupling_eV": 0.8, "r²SCAN_gap_with_the_coupling_eV": 0.8, "valence_top_at": "near k = (0, 0, 0.5)", "conduction_bottom_at": "near k = (0.44, −0.25, 0.94)", "valence_spin_splitting_meV": 0, "valence_spin_splitting_coefficient_α_eV_Å": 0, "conduction_spin_splitting_meV": 0, "conduction_spin_splitting_coefficient_α_eV_Å": 0}, "ground_state": {"method": "r²SCAN+rVV10", "program": "dft", "energy_above_hull_meV_per_atom": 8, "magnetic_order": "none"}, "notes_on_the_results": {"notes": ["Without the coupling, neither edge is a threefold level that lies clear of the other bands, so no split-off energy is given."]}, "run_times": {"this_property": ["r²SCAN single point, 2 runs (9 atoms): 6 s (50 k-points) and 12 s (200 k-points) on 4 vCPUs (AMD EPYC).", "r²SCAN single point with band energies, 3 runs (9 atoms, 100 k-points): from 10 s (bands at 30 k-points) to 18 s (bands at 91 k-points) on 4 vCPUs (AMD EPYC), summing to 40 s.", "r²SCAN+SOC single point with band energies (9 atoms, 4×4×4 k-mesh, with a search for the band edges over many further k-points): 8 s on 16 vCPUs (AMD EPYC).", "Together these used 6.0 vCPU-minutes."]}}